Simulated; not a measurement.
{"formula": "LiNiAsO4", "space_group": "Imma", "property": "relaxed structure and formation energy", "method": {"name": "r²SCAN+U (U = 2.4 eV on Ni)", "program": "dft", "known_error": "On oxides and halides with a U in our tests, it missed measured formation enthalpies by 0.03 eV per atom and volumes by 1% on average. Its competing phases and elements may have used any of our builds. Put on one zero, their energies agreed within 0.13 meV per atom in nine of ten, but about one magnetic run in fifty ended in another state."}, "notes": ["A learned potential took the relaxation's first steps, and DFT finished it. No distortion of lower symmetry was looked for, except any that an order of spins or orbitals brings, so the crystal may be unstable against one.", "The hull is built from a list of measured and predicted phases of these elements, in the same method. Most of those were relaxed by a learned potential and then loosely by DFT, which in a few left the potential's cell as it was.", "The energies of the metals with a U, and of O₂, F₂ and Cl₂, each have a shift that is fitted to measured formation enthalpies.", "A label such as O1 counts that element's sites, in the structure's order.", "The formation energy is relative to bcc Li, Ni's fitted energy, black As (not its usual form) and O₂'s fitted energy.", "The relaxed crystal is itself among the listed phases, one from the Materials Project.", "Its gap is called direct or indirect in the zone of the magnetic cell, which is twice as large as the crystal's primitive cell and folds its bands.", "In our tests on oxides of divalent Mn or Ni, the gap in r²SCAN with a U was mostly too narrow, by up to 1.8 eV.", "r²SCAN+U can choose the wrong magnetic order, or give one to a crystal that really has none."], "caution": "Some of these results are doubtful; see the notes after them.", "structure": {"cell": {"a": 5.684, "b": 5.87, "c": 8.092}, "sites": [["Li", "4c", 0.25, 0.25, 0.25], ["Ni", "4a", 0, 0, 0], ["As", "4e", 0, 0.25, 0.6304], ["O", "8h", 0, 0.0103, 0.7462], ["O", "8i", 0.2436, 0.25, 0.504]], "relaxed_in": "r²SCAN+U (U = 2.4 eV on Ni)", "before_relaxation": {"source": "a calculated one from the Materials Project", "space_group": "Imma", "cell": {"a": 5.753, "b": 5.959, "c": 8.209}, "sites": [["Li", "4c", 0.25, 0.25, 0.25], ["Ni", "4a", 0, 0, 0], ["As", "4e", 0, 0.25, 0.6312], ["O", "8h", 0, 0.0092, 0.7471], ["O", "8i", 0.2452, 0.25, 0.504]]}}, "values": {"formation_energy_eV_per_atom": -1.697, "energy_above_hull_meV_per_atom": 2, "band_gap_eV": 3.44, "gap_is_direct": true, "least_direct_gap_eV": 3.44, "density_g_per_cm3": 5.03, "volume_Å3_per_atom": 9.64, "magnetic_order": "antiferromagnetic", "kind_of_order_is_decided_in_this_method": true, "net_moment_μB_per_formula_unit": 0.0, "dimensions_of_bonding": 3, "is_polar": false, "nearest_neighbours_Å": {"As–O": 1.69, "Li–O": 2.06, "Ni–O": 2.06}, "neighbours": {"Li": "6 O (2 at 2.06 and 4 at 2.09 Å) [LiO₆ octahedron, angles 86 to 94°]", "Ni": "6 O (2 at 2.06 and 4 at 2.07 Å) [NiO₆ octahedron]", "As": "4 O (2 at 1.69 and 2 at 1.72 Å) [AsO₄ tetrahedron]", "O1": "1 As at 1.69 Å, 1 Ni at 2.06 Å and 2 Li at 2.09 Å", "O2": "1 As at 1.72 Å, 1 Li at 2.06 Å and 2 Ni at 2.07 Å"}, "shortest_distances_of_other_pairs_Å": {"Li–Li": 2.84, "Li–Ni": 2.88, "Ni–Ni": 2.94}, "lowest_mixture_of_other_formulas": [{"formula": "Ni3(AsO4)2", "space_group": "Cmce", "share_of_atoms": 0.619, "formation_energy_eV_per_atom": -1.414, "structure_is_from": "the Materials Project"}, {"formula": "Li3AsO4", "space_group": "Pmn2_1", "share_of_atoms": 0.381, "formation_energy_eV_per_atom": -2.161, "structure_is_from": "the Materials Project"}], "energy_above_that_mixture_meV_per_atom": 2}, "notes_on_the_results": {"notes": ["Through its 6 O, Li shares edges with 2 Li and 4 Ni, and corners with 6 As. Through its 6 O, Ni shares edges with 4 Li and 2 Ni, and corners with 6 As. Through its 4 O, As shares corners with 6 Li and 6 Ni.", "Another structure of this formula, one from the Materials Project in space group Pnma, lies 3 meV per atom above the crystal, which counts as a tie, and its volume is about 10% larger.", "Occupations of the d shells' natural orbitals, out of 1 for each spin, with U = 2.4 eV on Ni: Ni, majority 1.00 × 3, 0.99 × 2 and minority 1.00 × 2, 0.99, 0.14, 0.13."]}, "run_times": {"relaxation_and_ground_state": ["The learned potential PET-OMat, first guess at the structure, which DFT may not use (14 atoms): 7 s on 4 vCPUs (Intel Xeon).", "r²SCAN+U single point, 12 runs: from 5 s (14 atoms, 48 k-points, light settings) to 17 s (28 atoms, 24 k-points, spin-polarised, light settings) on 4 vCPUs, summing to 1.9 min.", "r²SCAN+U single point, 2 runs (spin-polarised): 10 s (14 atoms, 300 k-points) and 16 s (28 atoms, 150 k-points) on 16 vCPUs (AMD EPYC).", "r²SCAN+U relaxation (14 atoms, 4×4×4 k-mesh, spin-polarised, 6 steps): 14 s on 16 vCPUs (Intel Xeon).", "r²SCAN+U single point with band energies, 2 runs (28 atoms, 150 k-points, spin-polarised): 17 s (bands at 4 k-points) and 41 s (bands at 72 k-points) on 16 vCPUs (AMD EPYC).", "Together these used 34 vCPU-minutes."]}}